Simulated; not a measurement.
{"material": "amorphous Hf₀.₉Ca₀.₁O₁.₉ on Si", "family": "amorphous insulators on silicon, germanium and other cubic channels", "design": {"channel": "Si", "host": "Hf", "guest": "Ca", "share": 0.1, "nitrogen": 0}, "what": "one cell of amorphous Hf₀.₉Ca₀.₁O₁.₉", "formula": "Ca3Hf31O65", "method": "Quenched from the melt with the learned potential PET-MAD, which also gave the vibrations, and relaxed with its cell in r²SCAN (our DFT code). The gap with vibrations is from one snapshot, so its difference from the gap at rest is noisy. A gap is at Γ. It passes over one filled level for every 20 anions, and up to as many empty ones that are spread over fewer than ten atoms. The optical permittivity is from r²SCAN in VASP.", "check_against_measurements": {"summary": "This method failed its check, against internal photoemission from one group on 12 channels and photoemission from seven groups on silicon. Between channels, a change in the insulator's conduction edge over the channel's valence edge was 0.68 eV off (root mean square), where 0.5 was allowed and predicting no change gives 0.70. A change of insulator was 0.69 eV off for electrons, against 0.64, and 0.87 for holes, against 0.92. Without silica, both were about twice as far off as predicting no change. Against internal photoemission, the conduction edges of insulators other than silica lay 0.5 eV too low on silicon, on average, and 0.5 eV too high on germanium. Barriers for holes were 0.7 eV too high on average, and Al₂O₃'s and HfO₂'s on silicon 0.9 to 2.3 eV too high. Nine of the alloy channels weren't compared, SiGe among them. The channel's gap, which the barrier for electrons subtracts, is unchecked, as are the density, the permittivity and the bonds.", "properties": {}}, "caveats": ["By our own rule, a cell is partly crystallised if its cations' strongest Bragg peak is over half a perfect crystal's. Glassy ones have 0.15 to 0.4 of it, and some lie between.", "The hybrid's gaps of these glasses can miss those of real films by about 2 eV either way. Silica's is 9.9 eV against a measured 8.9 (Afanas'ev and Stesmans, 2000)."], "quench_ps": 14.1, "partly_crystallised": false, "density_g_cm3": 8.41, "optical_permittivity_zz": 4.01, "gap_ev": {"r2scan": 4.831, "hse06": 5.884, "dielectric_dependent_pbe0": 6.629, "dielectric_dependent_pbe0_with_vibrations": 6.457}, "cations": {"Ca": {"anions_around": 6.667, "median_bond_angstrom": 2.401}, "Hf": {"anions_around": 6.097, "median_bond_angstrom": 2.087}}, "largest_force_left_ev_angstrom": 0.034, "structure_from_learned_potential": {"lattice_angstrom": [[10.956, 0.0, 0.0], [0.0, 10.956, 0.0], [0.0, 0.0, 10.956]], "sites_fractional": [["O", 0.094, 0.8375, 0.0549], ["Hf", 0.8385, 0.7665, 0.7359], ["O", 0.9517, 0.3748, 0.6036], ["O", 0.0409, 0.0568, 0.4185], ["Hf", 0.9064, 0.9344, 0.4016], ["Hf", 0.0805, 0.7566, 0.5734], ["O", 0.5113, 0.6037, 0.4657], ["Hf", 0.5642, 0.9231, 0.7188], ["O", 0.2801, 0.2724, 0.8714], ["O", 0.4156, 0.8038, 0.7101], ["Hf", 0.5747, 0.9566, 0.375], ["O", 0.5669, 0.582, 0.9772], ["O", 0.769, 0.6117, 0.8316], ["O", 0.8389, 0.6629, 0.1143], ["O", 0.4215, 0.0431, 0.0269], ["Hf", 0.2178, 0.9689, 0.4013], ["Hf", 0.3809, 0.919, 0.1524], ["Hf", 0.4386, 0.2195, 0.4677], ["O", 0.9303, 0.7509, 0.9023], ["Hf", 0.1143, 0.0369, 0.0542], ["O", 0.7095, 0.3068, 0.7089], ["O", 0.6411, 0.355, 0.2127], ["O", 0.5372, 0.1346, 0.3275], ["Ca", 0.637, 0.7308, 0.1519], ["O", 0.3807, 0.4061, 0.0729], ["O", 0.2901, 0.1216, 0.4596], ["O", 0.7443, 0.4063, 0.9573], ["O", 0.9126, 0.1872, 0.8444], ["O", 0.6075, 0.0935, 0.8244], ["Hf", 0.5625, 0.4584, 0.3562], ["O", 0.7538, 0.0333, 0.3592], ["O", 0.0822, 0.8392, 0.7439], ["Hf", 0.6402, 0.4791, 0.7948], ["O", 0.8961, 0.8229, 0.5509], ["O", 0.4111, 0.7482, 0.0964], ["O", 0.3883, 0.3809, 0.3883], ["O", 0.5333, 0.3421, 0.8874], ["O", 0.1952, 0.6232, 0.7473], ["O", 0.8862, 0.2018, 0.1989], ["Hf", 0.0414, 0.224, 0.5163], ["Hf", 0.7205, 0.206, 0.2935], ["Hf", 0.3481, 0.579, 0.1495], ["Ca", 0.0552, 0.6902, 0.2437], ["O", 0.9612, 0.6328, 0.6631], ["O", 0.2155, 0.9989, 0.2064], ["O", 0.7285, 0.8835, 0.0312], ["Hf", 0.1084, 0.2047, 0.8227], ["O", 0.5617, 0.9324, 0.181], ["Hf", 0.7778, 0.3747, 0.5465], ["Hf", 0.4393, 0.2107, 0.8023], ["O", 0.7053, 0.5233, 0.626], ["O", 0.6272, 0.3023, 0.4503], ["O", 0.665, 0.767, 0.657], ["O", 0.0575, 0.5645, 0.9771], ["O", 0.5221, 0.5543, 0.206], ["O", 0.3984, 0.0389, 0.7435], ["O", 0.7316, 0.5218, 0.4016], ["Hf", 0.9818, 0.3622, 0.2512], ["Hf", 0.26, 0.924, 0.7454], ["O", 0.118, 0.1392, 0.6576], ["O", 0.6942, 0.1619, 0.0697], ["O", 0.177, 0.3716, 0.5543], ["Ca", 0.3637, 0.6361, 0.6045], ["O", 0.863, 0.156, 0.5734], ["O", 0.4838, 0.5731, 0.7599], ["O", 0.6695, 0.7957, 0.3716], ["O", 0.9361, 0.0323, 0.0363], ["Hf", 0.0875, 0.4903, 0.6666], ["Hf", 0.7829, 0.1338, 0.7296], ["O", 0.9108, 0.8539, 0.2435], ["O", 0.281, 0.592, 0.9728], ["O", 0.2585, 0.6205, 0.2971], ["O", 0.0883, 0.3915, 0.8243], ["O", 0.2829, 0.8183, 0.8952], ["Hf", 0.5643, 0.4148, 0.0534], ["O", 0.8585, 0.308, 0.3858], ["Hf", 0.8601, 0.2338, 0.022], ["O", 0.561, 0.003, 0.5509], ["Hf", 0.4382, 0.7032, 0.8861], ["O", 0.4476, 0.2726, 0.6391], ["O", 0.1712, 0.0364, 0.8831], ["O", 0.9279, 0.4, 0.0793], ["O", 0.0822, 0.8252, 0.3992], ["O", 0.1137, 0.2877, 0.3496], ["Hf", 0.8729, 0.5555, 0.9783], ["Hf", 0.8974, 0.8504, 0.0617], ["Hf", 0.6027, 0.0119, 0.005], ["Hf", 0.1966, 0.4613, 0.3853], ["O", 0.7739, 0.9463, 0.7511], ["Hf", 0.6731, 0.6673, 0.5008], ["O", 0.0192, 0.5148, 0.3433], ["O", 0.0894, 0.2246, 0.0221], ["O", 0.5466, 0.8536, 0.8969], ["O", 0.169, 0.5997, 0.5193], ["O", 0.3891, 0.9063, 0.3423], ["Hf", 0.1255, 0.7182, 0.8956], ["O", 0.1714, 0.4415, 0.1703], ["Hf", 0.1957, 0.4139, 0.9918], ["O", 0.2338, 0.8748, 0.5657]]}, "structure_after_r2scan": {"lattice_angstrom": [[10.925, 0.524, 0.257], [0.524, 10.63, 0.075], [0.257, 0.075, 11.414]], "sites_fractional": [["O", 0.0947, 0.8189, 0.042], ["Hf", 0.8309, 0.7566, 0.746], ["O", 0.9562, 0.3816, 0.5819], ["O", 0.039, 0.0693, 0.4052], ["Hf", 0.9192, 0.9403, 0.3745], ["Hf", 0.0745, 0.7712, 0.5545], ["O", 0.493, 0.5945, 0.5032], ["Hf", 0.5349, 0.9351, 0.6973], ["O", 0.2621, 0.2862, 0.8802], ["O", 0.4061, 0.8331, 0.6555], ["Hf", 0.576, 0.9659, 0.3685], ["O", 0.5543, 0.5709, 0.0181], ["O", 0.7667, 0.6122, 0.8471], ["O", 0.8578, 0.6502, 0.1003], ["O", 0.4389, 0.0665, 0.0183], ["Hf", 0.215, 0.9758, 0.3862], ["Hf", 0.4004, 0.9539, 0.1541], ["Hf", 0.429, 0.2101, 0.4844], ["O", 0.9477, 0.727, 0.8917], ["Hf", 0.1062, 0.0124, 0.0457], ["O", 0.7096, 0.3098, 0.7087], ["O", 0.6317, 0.3623, 0.2213], ["O", 0.5289, 0.1536, 0.3311], ["Ca", 0.671, 0.7258, 0.1868], ["O", 0.398, 0.4098, 0.1039], ["O", 0.2734, 0.1265, 0.4683], ["O", 0.7508, 0.3979, 0.9514], ["O", 0.9062, 0.1808, 0.8473], ["O", 0.6039, 0.0967, 0.8014], ["Hf", 0.5457, 0.4655, 0.3736], ["O", 0.7491, 0.0331, 0.3673], ["O", 0.1072, 0.812, 0.729], ["Hf", 0.6573, 0.4736, 0.7997], ["O", 0.9046, 0.8521, 0.526], ["O", 0.4096, 0.7832, 0.0901], ["O", 0.3812, 0.384, 0.3999], ["O", 0.5242, 0.3511, 0.8838], ["O", 0.1973, 0.5624, 0.77], ["O", 0.8728, 0.1893, 0.201], ["Hf", 0.062, 0.2152, 0.527], ["Hf", 0.72, 0.2159, 0.3125], ["Hf", 0.385, 0.6, 0.1515], ["Ca", 0.0604, 0.6808, 0.2197], ["O", 0.96, 0.6479, 0.6519], ["O", 0.214, 0.0037, 0.1902], ["O", 0.7214, 0.8624, 0.0165], ["Hf", 0.0944, 0.2128, 0.8367], ["O", 0.58, 0.9449, 0.1851], ["Hf", 0.7797, 0.3709, 0.5447], ["Hf", 0.433, 0.2235, 0.7999], ["O", 0.7243, 0.5334, 0.6386], ["O", 0.6254, 0.303, 0.4635], ["O", 0.6725, 0.7916, 0.6517], ["O", 0.0833, 0.5498, 0.9955], ["O", 0.5225, 0.6032, 0.2555], ["O", 0.3787, 0.0553, 0.7506], ["O", 0.7157, 0.5204, 0.4184], ["Hf", 0.9902, 0.3505, 0.2512], ["Hf", 0.2415, 0.9403, 0.7213], ["O", 0.1243, 0.1256, 0.679], ["O", 0.6782, 0.1782, 0.033], ["O", 0.1833, 0.361, 0.5679], ["Ca", 0.3519, 0.6264, 0.6475], ["O", 0.8761, 0.1631, 0.5826], ["O", 0.5045, 0.5948, 0.7789], ["O", 0.6571, 0.7893, 0.3871], ["O", 0.9229, 0.0194, 0.033], ["Hf", 0.0758, 0.4852, 0.6695], ["Hf", 0.7947, 0.1281, 0.7329], ["O", 0.9021, 0.8474, 0.2253], ["O", 0.2997, 0.6034, 0.9889], ["O", 0.2511, 0.5879, 0.2686], ["O", 0.0182, 0.3992, 0.8214], ["O", 0.2963, 0.7976, 0.8526], ["Hf", 0.5798, 0.3765, 0.0492], ["O", 0.8566, 0.3064, 0.3842], ["Hf", 0.8616, 0.2241, 0.0274], ["O", 0.5334, 0.0342, 0.5376], ["Hf", 0.4555, 0.712, 0.9107], ["O", 0.4359, 0.2876, 0.6443], ["O", 0.166, 0.0237, 0.8824], ["O", 0.9139, 0.3933, 0.0915], ["O", 0.0961, 0.8261, 0.3721], ["O", 0.1183, 0.2916, 0.3696], ["Hf", 0.8983, 0.5328, 0.9678], ["Hf", 0.8949, 0.8334, 0.0452], ["Hf", 0.6133, 0.014, 0.9738], ["Hf", 0.194, 0.4568, 0.3964], ["O", 0.8112, 0.9422, 0.7751], ["Hf", 0.6488, 0.6657, 0.5203], ["O", 0.0211, 0.5128, 0.3251], ["O", 0.0598, 0.2005, 0.0137], ["O", 0.5438, 0.8648, 0.8707], ["O", 0.1699, 0.5996, 0.5242], ["O", 0.3943, 0.9251, 0.3345], ["Hf", 0.1456, 0.6997, 0.8885], ["O", 0.1557, 0.3641, 0.1561], ["Hf", 0.2317, 0.4183, 0.0142], ["O", 0.2044, 0.8995, 0.5483]]}, "run_times": ["r²SCAN and HSE06 on the channel's crystal in our DFT code (8 atoms): 26 s on 16 vCPUs (Intel Xeon).", "melt, quench and vibrations of the glass with PET-MAD, 6 runs (99 atoms): 1,165 to 2,119 s each on 4 vCPUs (AMD EPYC, Intel Xeon).", "r²SCAN relaxation of the glass in our DFT code, 6 runs (99 atoms): 106 to 568 s each on 16 vCPUs (AMD EPYC, Intel Xeon).", "levels of the glass in our DFT code, once with HSE06 and twice with dielectric-dependent PBE0, 6 runs (99 atoms): 459 to 1,024 s each on 16 vCPUs (AMD EPYC, Intel Xeon).", "melt and quench of the insulator on the channel with PET-MAD, 10 runs (217 atoms): 577 to 1,484 s each on 16 vCPUs (AMD EPYC, Intel Xeon).", "r²SCAN relaxation of the stack in our DFT code, 10 runs (217 atoms): 171 to 624 s each on 16 vCPUs (AMD EPYC, Intel Xeon)."]}